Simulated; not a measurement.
{"formula": "ZrRhIrPt", "space_group": "Pmmm", "property": "Bader charges", "method": {"name": "r²SCAN, with Bader's analysis of the density", "program": "our DFT code", "known_error": "In our tests on over 100 crystals, our DFT code's and VASP's mean charges of an element differed by 0.01 e in the median, and by about 0.3 e at most, in perchlorates, where our DFT code's match a calculation with all the electrons."}, "notes": ["A Bader charge is not an oxidation state: in a salt it's usually smaller, and in an alloy it also counts how the atoms share the space.", "Our own script averages the atoms' charges, and gives any maximum of the density on a bond between two like atoms of a non-metal or metalloid to those atoms.", "Electrons between the atoms, as in an electride, count as an atom's unless the density has a maximum there.", "The values leave out spin–orbit coupling."], "structure": {"cell": {"a": 3.902, "b": 3.989, "c": 4}, "sites": [["Zr", "1a", 0, 0, 0], ["Rh", "1d", 0.5, 0, 0.5], ["Ir", "1f", 0.5, 0.5, 0], ["Pt", "1g", 0, 0.5, 0.5]], "relaxed_in": "r²SCAN", "starting_structure": "a calculated one from the Alexandria database"}, "values": {"mean_charges_e": {"Zr": 1.85, "Rh": -0.36, "Ir": -0.7, "Pt": -0.79}, "mean_basin_volumes_Å3": {"Zr": 11.3, "Rh": 15.4, "Ir": 17.8, "Pt": 17.8}}, "ground_state": {"method": "r²SCAN", "program": "our DFT code", "energy_above_hull_meV_per_atom": 12, "magnetic_order": "none"}, "run_times": {"this_property": ["Our DFT code, r²SCAN single point with Bader charges (4 atoms, 3,380 k-points): 32 s on 4 vCPUs (AMD EPYC)."]}}